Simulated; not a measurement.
{"formula": "V3B2", "space_group": "P4/mbm", "property": "surface energy and work function", "of": {"face": "(1 0 0)", "termination": "half a plane of V, with B at 0.63 Å beneath it as cut"}, "method": {"name": "r²SCAN on a slab", "program": "dft", "known_error": "In our r²SCAN tests, work functions were 0.2 eV too low on average and up to 0.7 (37 faces of 16 crystals), and five elements' mean surface energies within 21% of measurement; compounds' are untested."}, "notes": ["The surface stress is rough: in our test on one face of a metal, it went from 0.8 to 1.9 N/m with the mesh and the thickness.", "The cut leaves half of one plane on each side, and a face that ends in a whole plane can have very different values.", "The cut breaks 40.8 V–V (2.58 to 2.97 Å), 35.0 V–B (2.26 to 2.31 Å) and 5.8 B–B (1.79 Å) bonds per nm², for the two new faces together.", "The slab is bare and stoichiometric. A learned potential (PET-OMat) chose its cut and starting positions, from which r²SCAN relaxed it. A reconstruction may have been missed, and no other thickness was tried."], "values": {"surface_energy_J_per_m2": 4.13, "work_function_eV": 3.96, "tensile_surface_stress_averaged_over_directions_N_per_m": 2.6, "outer_atoms_move_out_from_slab_middle_A": {"V": -0.09}}, "structure": {"cell": {"a": 5.701, "c": 3.007}, "sites": [["V", "2a", 0, 0, 0], ["V", "4h", 0.1783, 0.6783, 0.5], ["B", "4g", 0.3892, 0.8892, 0]], "relaxed_in": "r²SCAN", "starting_structure": "a measured one from the Crystallography Open Database", "slab": {"atoms": 60, "thickness_A": 17.1, "surface_cell": {"a": 3.01, "b": 11.4, "gamma": 90.0}}}, "ground_state": {"method": "r²SCAN", "program": "dft", "energy_above_hull_meV_per_atom": 0, "magnetic_order": "none"}, "notes_on_the_results": {"notes": ["Another cut of this face gives 4.2 J/m²."]}, "run_times": {"this_property": ["The learned potential PET-OMat, first guess at the structure, which DFT may not use (10 atoms): 14 s on 4 vCPUs (AMD EPYC).", "The learned potential PET-OMat, screening and relaxations of candidate slabs, 3 runs (at most 112 atoms): from 39 s (1 face) to 2.8 min (11 faces) on 16 vCPUs (AMD EPYC), summing to 4.1 min.", "r²SCAN relaxation in a fixed cell, 4 runs (cell with vacuum): from 80 s (30 atoms, 60 k-points, 5 steps) to 13 min (60 atoms, 48 k-points, 5 steps) on 16 vCPUs, summing to 19 min.", "r²SCAN single point, 8 runs: from 7 s (10 atoms, 2,160 k-points) to 75 s (60 atoms, 90 k-points, cell with vacuum) on 16 vCPUs (AMD EPYC), summing to 4.3 min.", "Together these used 7.4 vCPU-hours.", "These runs were for 4 cuts of its faces together."]}}